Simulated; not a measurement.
{"formula": "Tl2CuMgCl5", "space_group": "Cmc2_1", "property": "Bader charges", "method": {"name": "r²SCAN+rVV10, with Bader's analysis of the density", "program": "our DFT code", "known_error": "In our tests on over 100 crystals, our DFT code's and VASP's mean charges of an element differed by 0.01 e in the median, and by about 0.3 e at most, in perchlorates, where our DFT code's match a calculation with all the electrons."}, "notes": ["Sites are numbered by element in the order of the structure's list, and are given only where an element's atoms differ by 0.05 e or more.", "A Bader charge is not an oxidation state: in a salt it's usually smaller, and in an alloy it also counts how the atoms share the space.", "Our own script averages the atoms' charges, and gives any maximum of the density on a bond between two like atoms of a non-metal or metalloid to those atoms.", "The values leave out spin–orbit coupling.", "The remaining notes are on the crystal's structure and ground state.", "r²SCAN binds monovalent Cu in halides too weakly against divalent Cu and the metal, by 0.3 to 0.5 eV for each Cu atom in our tests against measurement. So it makes the real CuCl, CuBr and CuI unstable, and halides with less Cu too stable.", "r²SCAN+rVV10 puts Cu's and Ag's filled d levels too high, so such a compound's gap is typically 1 to 2 eV too narrow, and can close.", "With spin–orbit coupling a gap in r²SCAN+rVV10 is usually too narrow, so it needn't be nearer the real one than the gap without."], "structure": {"cell": {"a": 3.818, "b": 18.266, "c": 12.862}, "sites": [["Tl", "4a", 0, 0.1126, 0], ["Tl", "4a", 0, 0.1301, 0.3759], ["Cu", "4a", 0, 0.4444, 0.2438], ["Mg", "4a", 0, 0.2075, 0.6713], ["Cl", "4a", 0, 0.0683, 0.6467], ["Cl", "4a", 0, 0.2857, 0.0429], ["Cl", "4a", 0, 0.3067, 0.3036], ["Cl", "4a", 0, 0.3417, 0.6856], ["Cl", "4a", 0, 0.5001, 0.3964]], "relaxed_in": "r²SCAN+rVV10", "starting_structure": "a calculated one from the Alexandria database"}, "values": {"mean_charges_e": {"Tl": 0.75, "Cu": 0.63, "Mg": 1.74, "Cl": -0.77}, "charges_of_unlike_sites_e": {"Cl1": -0.73, "Cl2": -0.84, "Cl3": -0.84, "Cl4": -0.78, "Cl5": -0.67}, "mean_basin_volumes_Å3": {"Tl": 29.2, "Cu": 15.4, "Mg": 5.7, "Cl": 28.9}}, "ground_state": {"method": "r²SCAN+rVV10", "program": "our DFT code", "energy_above_hull_meV_per_atom": 32, "magnetic_order": "none"}, "run_times": {"this_property": ["Our DFT code, r²SCAN+rVV10 single point with Bader charges (18 atoms, 80 k-points): 21 s on 16 vCPUs (Intel Xeon)."]}}